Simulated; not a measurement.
{"formula": "Ca2Ir4CuGe3", "space_group": "P-4m2", "property": "plasma frequency and Fermi velocity", "method": {"name": "r²SCAN", "program": "The DFT code and BoltzTraP2 26.3.1", "known_error": "In our tests on 28 metals, its plasma frequencies missed the measured ones by 13% in the median and were mostly too high, most of all in the magnets Fe and FeSn, at 1.7 and 2.6 times the measured."}, "notes": ["BoltzTraP2 interpolated the bands from 126 irreducible k-points. The sums over the Fermi surface are at 300 K, without spin–orbit coupling. The plasma frequency is Drude's, unscreened. All electrons are taken to have one mean free path λ, which isn't calculated. Correlations that make electrons heavier are left out."], "values": {"plasma_frequency_eV": 3.25, "rms_fermi_velocity_1e5_m_per_s": 4.57, "resistivity_times_mean_free_path_1e-16_ohm_m2": 21.7, "lowest_plasma_frequency_eV": 2.38, "highest_plasma_frequency_eV": 3.61, "resistivity_times_mean_free_path_along_best_axis_1e-16_ohm_m2": 17.8, "resistivity_times_mean_free_path_along_worst_axis_1e-16_ohm_m2": 38.0}, "structure": {"cell": {"a": 4.158, "c": 10.184}, "sites": [["Ca", "2g", 0, 0.5, 0.2551], ["Ir", "1a", 0, 0, 0], ["Ir", "1b", 0.5, 0.5, 0], ["Ir", "2g", 0, 0.5, 0.6332], ["Cu", "1c", 0.5, 0.5, 0.5], ["Ge", "1d", 0, 0, 0.5], ["Ge", "2g", 0, 0.5, 0.87]], "relaxed_in": "r²SCAN", "starting_structure": "a calculated one from the Alexandria database"}, "ground_state": {"method": "r²SCAN", "program": "dft", "energy_above_hull_meV_per_atom": 35, "magnetic_order": "none"}, "notes_on_the_results": {"notes": ["The plasma frequency is 3.61 eV in the ab plane and 2.38 along c, with a root mean square of 3.25. On their own k-mesh, these sums have 0.34 states per eV and atom at the Fermi level.", "The resistivity times λ is 17.8 × 10⁻¹⁶ Ω m² in the ab plane and 38.0 along c, with a harmonic mean of 21.7."]}, "run_times": {"this_property": ["r²SCAN single point with band energies (10 atoms, 256 k-points, bands at 50 k-points): 61 s on 4 vCPUs (Intel Xeon).", "r²SCAN single point with band energies, 2 runs (10 atoms, 256 k-points): 21 s (bands at 126 k-points) and 49 s (bands at 320 k-points) on 16 vCPUs (Intel Xeon).", "BoltzTraP2, band interpolation and Boltzmann transport, 2 runs (10 atoms, 8 bands): 3 s (50 irreducible k-points) and 4 s (126 irreducible k-points) on 4 vCPUs (Intel Xeon).", "Together these used 23 vCPU-minutes."]}}